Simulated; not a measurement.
{"formula": "MnFe2I8", "space_group": "C2/m", "property": "effective masses", "method": {"name": "r²SCAN+U+rVV10 without spin–orbit coupling or phonons, as the bare bands' conductivity masses, averaged over each edge's carriers at 300 K", "program": "The DFT code and BoltzTraP2 26.3.1"}, "notes": ["A carrier's mass is the harmonic mean over directions.", "The distance to the next band is the least at one k-point, among the states within 0.1 eV of the edge.", "Spin–orbit coupling on its heavy atoms can change the masses markedly.", "The moments are held in their order, which a real crystal may have lost at 300 K. Another order, even of nearly the same energy, can halve or double a heavy mass.", "These masses can depend strongly on the U, and with the same U two codes differed by a quarter in one of our tests. Real carriers in such a crystal may hop as small polarons, which are left out.", "The remaining notes are on the crystal's structure and ground state.", "In our tests on five chlorides and bromides, the gap in r²SCAN with a U was up to 1.5 eV too narrow.", "With spin–orbit coupling a gap in r²SCAN+U+rVV10 is usually too narrow, so it needn't be nearer the real one than the gap without.", "r²SCAN+U+rVV10 can choose the wrong magnetic order, or give one to a crystal that really has none."], "caution": "Some of these results are doubtful; see the notes after them.", "structure": {"cell": {"a": 14.426, "b": 8.526, "c": 6.811, "beta": 92.02}, "sites": [["Mn", "2a", 0, 0, 0], ["Fe", "4i", 0.1722, 0, 0.6245], ["I", "4i", 0.1711, 0, 0.2471], ["I", "4i", 0.339, 0, 0.7395], ["I", "8j", 0.0832, 0.2384, 0.7593]], "relaxed_in": "r²SCAN+U+rVV10 (U = 1.7 eV on Mn and 2.5 eV on Fe)", "starting_structure": "a calculated one from the Alexandria database"}, "values": {"electron_mass_mₑ": 4.7, "electron_masses_by_direction_mₑ": {"along b": 2.3, "along c": 7.2, "normal to the bc plane": 13}, "electron_density_of_states_mass_mₑ": 3.6, "effective_density_of_conduction_states_at_300_K_per_cm3": 1.7e+20, "distance_to_the_next_conduction_band_of_its_spin_eV": 0.05, "hole_mass_mₑ": 5.3, "hole_masses_by_direction_mₑ": {"at 14° from [10−1]": 4.2, "along b": 5.2, "at 26° from [101]": 7.6}, "hole_density_of_states_mass_mₑ": 4.2, "effective_density_of_valence_states_at_300_K_per_cm3": 2.1e+20, "distance_to_the_next_valence_band_of_its_spin_eV": 0.01}, "ground_state": {"method": "r²SCAN+U+rVV10", "program": "dft", "energy_above_hull_meV_per_atom": 77, "magnetic_order": "antiferromagnetic"}, "notes_on_the_results": {"notes": ["The magnetic cell is twice as large as the crystal's primitive cell. That folds the bands, so the next band can be the same one, brought from another wavevector.", "The remaining notes are on the crystal's structure and ground state.", "The crystal's relaxation moved far from the starting structure.", "The ground state's band edges weren't searched for again with spin–orbit coupling, so its gap with that may be too wide."], "on_the_method": {"known_error": "We have no test on magnets or on bands as narrow as its electrons' and holes', whose masses depend strongly on the functional and the U, and whose real carriers often hop as small polarons."}}, "run_times": {"this_property": ["r²SCAN+U+rVV10 single point with band energies, 5 runs (22 atoms, 48 k-points, spin-polarised): from 95 s (bands at 26 k-points) to 7.8 min (bands at 320 k-points) on 16 vCPUs (Intel Xeon), summing to 26 min.", "BoltzTraP2, band interpolation and Boltzmann transport (22 atoms, 36 bands, 433 irreducible k-points): 5 s on 4 vCPUs (AMD EPYC).", "Together these used 6.9 vCPU-hours."]}}